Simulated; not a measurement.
{"formula": "Cs2LiPdF6", "space_group": "C2/m", "property": "band gap", "method": {"name": "HSE06, without phonons or spin–orbit coupling", "program": "dft", "known_error": "In our one test on a magnet of a 4d or 5d metal HSE06's gap was about 2 eV wider than the measured one, and in 44 magnetic insulators of 3d metals it missed by 0.7 eV on average."}, "notes": ["Excitations within a partly filled d shell can absorb light far below this gap.", "Coordinates of k are in the reciprocal axes of the conventional cell.", "The remaining notes are on the crystal's structure and ground state.", "r²SCAN can choose the wrong magnetic order, or give one to a crystal that really has none."], "caution": "The crystal's structure or ground state is in some doubt; see the notes after the results.", "structure": {"cell": {"a": 10.692, "b": 6.299, "c": 5.209, "beta": 90.61}, "sites": [["Cs", "4i", 0.3373, 0, 0.2335], ["Li", "2a", 0, 0, 0], ["Pd", "2c", 0, 0, 0.5], ["F", "4i", 0.1437, 0, 0.7282], ["F", "8j", 0.0755, 0.2152, 0.2407]], "relaxed_in": "r²SCAN", "starting_structure": "a calculated one from the Alexandria database"}, "values": {"band_gap_eV": 2.56, "gap_type": "direct", "valence_top_at": "zone-boundary point k = (1, 0, 0)", "conduction_bottom_at": "zone-boundary point k = (1, 0, 0)", "least_direct_gap_eV": 2.56, "sizes_of_the_largest_moments_within_atomic_spheres_μB": {"Pd": 0.6}}, "ground_state": {"method": "r²SCAN", "program": "dft", "energy_above_hull_meV_per_atom": 47, "band_gap_eV": 0.87, "magnetic_order": "ferromagnetic", "kind_of_order_is_decided_in_this_method": false}, "notes_on_the_results": {"notes": ["Both edges belong to the majority spin.", "The valence bands are as high at Γ, to within 0.01 eV.", "The remaining notes are on the crystal's structure and ground state.", "The crystal's relaxation began in space group P-3m1 with 10 atoms in the primitive cell, and didn't keep that symmetry.", "The magnetic order is undecided, since the lowest states are too close to rank with confidence."]}, "run_times": {"this_property": ["HSE06 single point with band energies (10 atoms, 50 k-points, bands at 4 k-points, spin-polarised): 25 s on 16 vCPUs (Intel Xeon)."]}}